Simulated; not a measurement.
{"formula": "Ta2PdS6", "space_group": "C2/m", "property": "point defect", "of": {"defect": "Pd vacancy"}, "method": {"name": "HSE06 supercell at one k-point, with the atoms held where r²SCAN+rVV10 left them after a search in PBEsol, and corrected for its size", "program": "VASP 6.6.1, with our DFT code for the band gap and the permittivities, our DFT code for the step to the valence-band top, and pydefect 0.10.1 for the correction", "known_error": "This sort of defect wasn't checked systematically, but donors' levels deeper than 0.1 eV were 0.3 eV from measured ones on average, and anion vacancies' 0.5 eV; those tests had no host whose gap r²SCAN closes. Any check of this hybrid's levels against measurement, here or in the notes, used r²SCAN's step from the supercell's highest filled level to the valence-band top. None was repeated with the hybrid's own step, which is used here. That step is calculated in our DFT code, and is taken to be the same in VASP."}, "notes": ["Charges from +2 to −2 were calculated, in a supercell of 54 atoms whose images lie 9.8 Å apart. There, at one mean-value k-point, away from Γ, VASP relaxed 26 defect structures with PBEsol, and then, with r²SCAN+rVV10, the best at each charge that the defect held. A relaxation stops, often at its first step in the second functional, once it is predicted to gain under 4 meV more in the first or 8 meV in the second, and that gain is counted. One that runs out of steps may have up to 50 meV left. The size correction (after Kumagai and Oba) uses a static permittivity of 6 to 62 by axis, from our DFT code's perturbation theory with r²SCAN. That functional gives this crystal next to no gap, so the permittivity is a rough one, from a coarse k-mesh that avoids the points of high symmetry, and with the response to a field in HSE06.", "Only the nearest neighbours are listed, so longer bonds may be left out.", "The values leave out spin–orbit coupling."], "caution": "Some of these results are doubtful; see the notes after them.", "values": {"host_band_gap_eV": 0.3, "stable_charges": [2, 0], "further_charges_may_be_stable": true, "transition_levels": [{"charges": "+2/0", "above_valence_band_eV": 0.21, "below_conduction_band_eV": 0.1}]}, "structure": {"cell": {"a": 11.893, "b": 3.278, "c": 9.992, "beta": 115.71}, "sites": [["Pd", "2a", 0, 0, 0], ["Ta", "4i", 0.3151, 0, 0.7059], ["S", "4i", 0.0128, 0, 0.241], ["S", "4i", 0.2172, 0, 0.1277], ["S", "4i", 0.3397, 0, 0.4592]], "relaxed_in": "r²SCAN+rVV10", "starting_structure": "a measured one from the Crystallography Open Database"}, "ground_state": {"method": "r²SCAN+rVV10", "program": "our DFT code", "energy_above_hull_meV_per_atom": 0, "magnetic_order": "none"}, "notes_on_the_results": {"notes": ["VASP then ran HSE06 on five of the defect's structures and on the perfect cell, with the atoms held. Those are the states that were stable in r²SCAN or might become so, and the hybrid hasn't tested any other charge. The valence-band top is the perfect cell's highest level, moved by HSE06's own step from its k-point to the true top, and the gap of 0.3 eV is HSE06's by our DFT code. The step from the perfect cell's highest filled level to the valence-band top is 0.70 eV, by two HSE06 runs in our DFT code on r²SCAN+rVV10's structures: the perfect supercell at its one k-point, and the crystal's own cell on a k-mesh. Having only one k-point shifts that level, usually downwards through the exact exchange, and counting the step from it cancels that error.", "A hybrid can put a charge's structures and spins in another order than r²SCAN+rVV10 does, and tends to favour bonds between anions. So any other one that r²SCAN+rVV10 had relaxed was to be repeated too, if by r²SCAN+rVV10's differences of energy it would come within 0.2 eV of being stable in HSE06, or within 0.8 eV where it has more such bonds than r²SCAN+rVV10's choice. None came so near.", "As the Fermi level rises through the gap, the defect's charge goes from +2 to 0. (+2/0) lies 0.21 eV above the valence-band top and 0.10 eV below the conduction-band bottom. It takes more than one electron at once, but there the charge +1 lies 0.03 eV higher by a hydrogen-like estimate, so near that a negative U isn't shown. No negative state was found to be stable in the gap (though the crossing (0/−2) lies only 0.06 eV inside the conduction band).", "Counting from the valence-band top, the study from r²SCAN+rVV10's energies, in the same gap, has (+2/0) at 0.10 eV; (0/−2) unsettled at 0.30 eV.", "At a charge of 0, one S atom nearby moves 1.2 Å towards the site, and then has 1 S at 2.07 Å. At a charge of +2, its 4 nearest S (at first 2.34 Å away) move by 0.2 to 0.8 Å inwards, and 4 atoms have between them formed 2 S–S bonds of 2.08 Å.", "At a charge of −2 at least one starting structure didn't settle, or rearranged the whole cell, and is left out. At a charge of 0 or above, the vacancy's holes can bond the anions around it in many ways. So further starting structures brought those anions together, or moved one towards the empty site. The most promising new structures, if any, were also relaxed in r²SCAN+rVV10, and count where it finds them clearly lower. A still lower one isn't ruled out. That near the valence-band top, and at so high a charge, (+2/0) may not lie in the gap at all, given the error of the correction for the cell's size. Not every starting structure settled in the search for a distortion that traps a hole at a charge of −2, so a lower state at a charge of −1 may have been missed.", "The remaining notes are on the crystal's structure and ground state.", "The ground state's bands, in r²SCAN+rVV10, touch or overlap only slightly, and that functional can close a real gap."]}, "run_times": {"this_property": ["Our DFT code, r²SCAN single point (9 atoms, 54 k-points): 6 s on 4 vCPUs (AMD EPYC).", "Our DFT code, r²SCAN single point (9 atoms, 525 k-points): 9 s on 16 vCPUs (AMD EPYC).", "Our DFT code, r²SCAN single point with band energies, 3 runs (9 atoms, 288 k-points): from 7 s (bands at 63 k-points) to 29 s (bands at 1,215 k-points) on 16 vCPUs, summing to 50 s.", "Our DFT code, r²SCAN single point with band energies (9 atoms, 288 k-points, bands at 25 k-points): 15 s on 4 vCPUs (AMD EPYC).", "Our DFT code, HSE06 single point with band energies, 3 runs (9 atoms, 108 k-points): from 2.1 min (bands at 6 k-points) to 2.4 min (bands at 11 k-points) on 16 vCPUs (AMD EPYC), summing to 6.8 min.", "Our DFT code, HSE06 single point (9 atoms, 108 k-points): 93 s on 16 vCPUs (AMD EPYC).", "Our DFT code, r²SCAN single point with band energies (9 atoms, 108 k-points, bands at 4 k-points): 9 s on 4 vCPUs (AMD EPYC).", "Our DFT code, r²SCAN DFPT permittivity and Born charges with their ground state, stopped by an error (9 atoms, 54 k-points): 68 s on 16 vCPUs (AMD EPYC).", "Our DFT code, HSE06 DFPT permittivity and Born charges with their ground state (9 atoms, 54 k-points): 29 min on 16 vCPUs (AMD EPYC).", "Our DFT code, r²SCAN DFPT Γ-point phonons with their ground state (9 atoms, 54 k-points): 3.5 min on 16 vCPUs (AMD EPYC).", "pydefect, finite-size charge corrections, 25 runs: 2 to 4 s each on 4 vCPUs, summing to 63 s.", "Our DFT code, HSE06 single point of the perfect supercell for the step to the valence-band top (54 atoms, 1 k-point): 24 s on 16 vCPUs (Intel Xeon).", "Our DFT code, HSE06 single point with band edges for the step to the valence-band top (9 atoms, 120 k-points): 39 s on 16 vCPUs (Intel Xeon).", "Its runs, timed or not, include those on the perfect crystal, and the semilocal search for the defect's structures."]}}